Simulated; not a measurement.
{"fragment": "TiCpCl3", "formula": "TiC5H5Cl3", "abbreviations": {"Cp": "cyclopentadienyl, C5H5"}, "face": "C54-TiSi₂(111)", "about": "Part of a network of reactions for the thermal atomic layer deposition of TiSi2 on itself. The slab was cut from the crystal at rev-vdW-DF2's lattice (a = 4.805, b = 8.267, c = 8.541 Å), and is 6.9 Å thick, with its lowest 42% of atoms held and Si outermost. In rev-vdW-DF2 it had the lowest surface energy of 26 endings of 9 low-index faces that aren't polar, each in its smallest cell, at chemical potentials midway between those of the film's equilibria with its two neighbouring solids. In rev-vdW-DF2's tests of this slab with Cl, CO and an adatom, a finer k-mesh than the energies' moved an energy of adsorption by up to 0.01 eV (1.1%), a wider cell (where the site was the same) by 0.006 eV (0.5%), and more held layers by 0.04 eV (3.5%), where the percentages are of those energies' mean size. The film is taken to be this form of the crystal, though it may grow in another, or be amorphous.", "method": "Plane-wave PAW DFT. rev-vdW-DF2 made the structures and vibrations, from starts that learned potentials proposed, and r²SCAN+rVV10, optB88-vdW and RPBE are single points on those structures. optB88-vdW is close kin to rev-vdW-DF2, so their agreement shows little, and RPBE has no dispersion, so it binds large fragments too weakly. A star marks what is adsorbed. Each fragment is alone in its cell on a clean face, where a film that grows is crowded and rough. Energies are electronic, with no zero-point energy unless they say so. The slab is Ti24Si48, with its lowest 30 atoms held, in a cell of 1.36 nm² by 27.5 Å, with a dipole correction. Its k-mesh is 2×2 shifted for structures and 3×3 for energies, which are extrapolated from a Gaussian smearing of 0.2 eV. Each energy had a search for lower electronic states. rev-vdW-DF2's also tested for a magnet, and the other methods have spin only where it found one. Free molecules and solids were relaxed in rev-vdW-DF2 too, in cells and meshes of their own, and each method has one cutoff for them and the slab. Atoms count as bonded within 1.22 times the sum of their covalent radii plus 0.1 Å, and hollows of different stacking aren't told apart. Wavenumbers are with the slab held still, so by the reduced mass the stretch of a bond to one of its atoms is too low, by up to about half where that atom is much the lighter.", "search": "The learned potential PET-MAD relaxed 112 starts, which were made by bringing the free molecule down onto the face, so a form that lies behind a barrier isn't among them. It then tried 96 changes to the lowest. Another learned potential relaxed 144 more starts. DFT relaxed 5 of the proposed structures. Its metal stayed off the slab. ", "known_errors": ["Against 9 binding energies of H, O and small molecules on Ru, Rh and Ir, derived from measurements, the mean absolute error was 0.33 eV (29% of the mean size) in rev-vdW-DF2, 0.49 (43%) in r²SCAN+rVV10, 0.33 (29%) in optB88-vdW and 0.29 (25%) in RPBE. In rev-vdW-DF2, all of them were too strong. RPBE's error is mostly that of NH₃ and two alkanes, which it binds too weakly or not at all. In rev-vdW-DF2, 7 differences between them of over 0.2 eV (0.61 on average) were 25% off, and 100% had the right sign. So rev-vdW-DF2 missed our pass mark (0.2 eV and 25%, with differences under 50% off and 85% right in sign). Trends between faces are barely tested. No measured case had a halogen, a precursor or a large ligand, or was on Mo or a compound.", "In all 26 whole reactions that were checked against tabulated enthalpies (of metal halides, carbonyls and RuO₄), all four methods put the way from the gaseous precursor to the film too far uphill, by a mean 1.6 to 1.9 eV a molecule (47% to 57% of the mean size). Their spread doesn't show this error, and how it's shared among the steps is unknown.", "A random 75 early fragments were searched again, about three times as hard and from another seed. In rev-vdW-DF2 that found a state over 0.1 eV lower (3% of a mean formation energy) in 6 of them, by at most 0.8 eV. The larger ones among them had had about 50 to 65 starts on PET-MAD, where later ones have 112."], "adsorption_energy_eV": {"reaction": "TiCpCl3(g) → TiCpCl3*", "rev-vdW-DF2": -0.59, "r²SCAN+rVV10": -0.59, "optB88-vdW": -0.72, "RPBE": 0.36, "range": "1.08 eV, 191% of their mean size (0.13 eV without RPBE)", "signs": "differ, but only by RPBE's"}, "formation_energy_eV": {"reaction": "Ti(solid) + 5 CH4(g) + 3 HCl(g) → TiCpCl3* + 9 H2(g)", "rev-vdW-DF2": 0.55, "r²SCAN+rVV10": 0.97, "optB88-vdW": 0.18, "RPBE": 2.46, "range": "2.28 eV, 219% of their mean size (0.79 eV without RPBE)", "signs": "agree"}, "desorption": {"about": "Whole, by detailed balance with an ideal gas, assuming that every collision sticks with no barrier, on 15 sites a nm². It may react sooner. The adsorbate's atoms vibrate harmonically on a rigid slab, with imaginary modes and those under 50 cm⁻¹ raised to that, which understates the entropy of what is loosely bound.", "°C": [200, 300, 400], "rev-vdW-DF2_zero_point_change_on_adsorbing_eV": 0.01, "free_energy_of_adsorption_at_10_Pa_eV": {"rev-vdW-DF2": [0.71, 0.97, 1.23], "r²SCAN+rVV10": [0.71, 0.97, 1.23], "optB88-vdW": [0.59, 0.85, 1.11]}, "log10_rate_constant_per_s": {"rev-vdW-DF2": [11.3, 12.3, 12.9], "r²SCAN+rVV10": [11.3, 12.2, 12.9], "optB88-vdW": [10.0, 11.2, 12.0], "range": [1.3, 1.1, 0.9]}, "unbound_at_this_structure_or_too_weakly_bound_for_a_rate_in": ["RPBE"]}, "in_rev-vdW-DF2": {"bonded": "no bond to the slab", "bonds_to_the_slab_Å": "none, and the nearest contact is 3.04 Å", "own_bonds_Å": {"Ti1–C2": 2.36, "Ti1–C4": 2.36, "C2–C4": 1.42, "Ti1–C6": 2.36, "C4–C6": 1.42, "Ti1–C8": 2.36, "C6–C8": 1.42, "Ti1–C10": 2.37, "C2–C10": 1.42, "C8–C10": 1.42, "Ti1–Cl12": 2.29, "Ti1–Cl13": 2.23, "Ti1–Cl14": 2.24}, "bader_charge_e": -0.2, "bader_charges_e": {"Ti1": 1.81, "C2": -0.13, "C4": -0.12, "C6": -0.12, "C8": -0.14, "C10": -0.12, "Cl12": -0.6, "Cl13": -0.54, "Cl14": -0.57}, "work_function_eV": {"clean": 4.68, "with_it": 4.31}, "largest_move_of_a_slab_atom_Å": 0.08, "wavenumbers_cm-1": "15 20 28 38 47 57 58 114 118 146 149 152 261 279 298 378 415 434 591 592 806 817 827 830 832 906 906 1008 1013 1055 1058 1127 1253 1360 1363 1428 1432 3107 3137 3146 3152 3162", "poses_and_their_eV_above_it_on_the_structures_mesh": [["no bond to the slab", 0.0], ["Cl to 1 Ti", 0.01], ["no bond to the slab", 0.02]], "structure_Å": "Ti1 0.00 0.00 3.64; C2 -0.86 -1.75 4.97; H3 -0.17 -2.33 5.57; C4 -1.52 -0.55 5.36; H5 -1.41 -0.06 6.32; C6 -2.27 -0.09 4.26; H7 -2.86 0.82 4.22; C8 -2.09 -1.00 3.18; H9 -2.50 -0.90 2.18; C10 -1.22 -2.03 3.63; H11 -0.87 -2.87 3.03; Cl12 1.34 -1.02 2.09; Cl13 1.44 0.62 5.22; Cl14 -0.52 1.89 2.55"}, "run_times": ["a search for a fragment's poses with the learned potential PET-MAD (86 atoms): 881 s on 16 vCPUs (AMD EPYC).", "relaxations with a learned potential, and not DFT (86 atoms): 27 s on one shared H100.", "rev-vdW-DF2 relaxation of a slab, 6 runs (72 to 86 atoms): 25 to 613 s each on 16 vCPUs (AMD EPYC).", "rev-vdW-DF2 single point on a slab, with a search for lower electronic states, 3 runs (72 to 86 atoms): 23 to 368 s each on 16 vCPUs (AMD EPYC).", "r²SCAN+rVV10 single point on a slab, with a search for lower electronic states, 2 runs (72 to 86 atoms): 147 to 152 s each on 16 vCPUs (AMD EPYC).", "optB88-vdW single point on a slab, with a search for lower electronic states, 2 runs (72 to 86 atoms): 36 to 52 s each on 16 vCPUs (AMD EPYC).", "RPBE single point on a slab, with a search for lower electronic states, 2 runs (72 to 86 atoms): 43 to 50 s each on 16 vCPUs (AMD EPYC).", "rev-vdW-DF2 force constants of an adsorbate by finite differences in the DFT code, 3 runs (86 atoms): 353 to 398 s each on 16 vCPUs (AMD EPYC)."]}